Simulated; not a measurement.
{"formula": "TiV6Al", "space_group": "Amm2", "property": "a calculation that gave no result", "of": {"calculation": "magnetocrystalline anisotropy", "settings": {"functional": "r2SCAN", "self-consistent": false}}, "method": {"name": "magnetocrystalline anisotropy, for the crystal as relaxed in r²SCAN", "program": "dft"}, "notes": ["The remaining notes are on the crystal's structure and ground state.", "r²SCAN can give a metal moments that are too large, or that the real one lacks, and can choose the wrong order.", "r²SCAN's large moments on V made several metals' volumes over 5% too large in our tests."], "caution": "The crystal's structure or ground state is in some doubt; see the notes after the results.", "structure": {"cell": {"a": 4.304, "b": 6.204, "c": 8.722}, "sites": [["Ti", "2a", 0, 0, 0], ["V", "2a", 0, 0, 0.4789], ["V", "2b", 0.5, 0, 0.7434], ["V", "4d", 0, 0.227, 0.7402], ["V", "4e", 0.5, 0.2392, 0.4916], ["Al", "2b", 0.5, 0, 0.2384]], "relaxed_in": "r²SCAN", "starting_structure": "a calculated one from the Alexandria database"}, "ground_state": {"method": "r²SCAN", "program": "dft", "energy_above_hull_meV_per_atom": 11, "magnetic_order": "ferrimagnetic"}, "notes_on_the_results": {"notes": ["The anisotropy is not settled, since the spins' response to spin–orbit coupling comes out unstable. An unstable response may be the method's fault, or the calculated collinear order may be no minimum.", "The remaining notes are on the crystal's structure and ground state.", "In its magnetic order, a distortion shifts atoms by up to 0.02 Å, which is averaged out in the structure that is given."]}, "run_times": {"this_calculation": ["r²SCAN single point with force-theorem magnetic anisotropy, stopped by an error, 3 runs (16 atoms, 216 k-points, spin-polarised): 97 s to 6.4 min each on 16 vCPUs (AMD EPYC), summing to 11 min."]}}